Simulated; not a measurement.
{"formula": "Ti2Ta2Co", "space_group": "I4/mmm", "property": "Bader charges", "method": {"name": "r²SCAN, with Bader's analysis of the density", "program": "our DFT code", "known_error": "In our tests on over 100 crystals, our DFT code's and VASP's mean charges of an element differed by 0.01 e in the median, and by about 0.3 e at most, in perchlorates, where our DFT code's match a calculation with all the electrons."}, "notes": ["A Bader charge is not an oxidation state: in a salt it's usually smaller, and in an alloy it also counts how the atoms share the space.", "Our own script averages the atoms' charges, and gives any maximum of the density on a bond between two like atoms of a non-metal or metalloid to those atoms.", "Electrons between the atoms, as in an electride, count as an atom's unless the density has a maximum there.", "The values leave out spin–orbit coupling.", "The remaining notes are on the crystal's structure and ground state.", "r²SCAN puts the magnetic metals Cr, Fe and Co too low in energy beside many of their compounds, so one that has been made can seem unstable, most of all where that element is among its competing phases.", "r²SCAN can give a metal moments that are too large, or that the real one lacks, and can choose the wrong order."], "values": {"mean_charges_e": {"Ti": 1.1, "Ta": -0.43, "Co": -1.33}, "mean_basin_volumes_Å3": {"Ti": 11.0, "Ta": 19.8, "Co": 18.2}}, "structure": {"cell": {"a": 3.123, "c": 16.386}, "sites": [["Ti", "4e", 0, 0, 0.4109], ["Ta", "4e", 0, 0, 0.1961], ["Co", "2a", 0, 0, 0]], "relaxed_in": "r²SCAN", "starting_structure": "a guess, made by putting other elements into a known structure and scaling its cell"}, "ground_state": {"method": "r²SCAN", "program": "our DFT code", "energy_above_hull_meV_per_atom": 82, "magnetic_order": "antiferromagnetic"}, "run_times": {"this_property": ["Our DFT code, r²SCAN single point with Bader charges (10 atoms, 512 k-points, spin-polarised): 52 s on 4 vCPUs (AMD EPYC)."]}}